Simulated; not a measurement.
{"series": "Rh(CH2CHCH2)3* + O* → Rh(CH2CHCH2)2(CH2CHCH)* + OH*, on the clean faces of conductors", "what_changes": "the face", "about": "These values are gathered from the members' own records, and the series may have further members that aren't given here. A pair of members is compared in the methods that have both. The methods disagree on it if two put it in opposite orders, each by more than any stated margin, and it's otherwise too close to tell if one is within that margin. Signs are counted likewise. A percentage is null where the mean size is within the margin. Agreement between methods doesn't show that they're right.", "quantities": [{"quantity": "the reaction's energy, in eV", "methods_and_checks": ["Plane-wave PAW DFT. rev-vdW-DF2 made the structures and vibrations, from starts that learned potentials proposed, and r²SCAN+rVV10, optB88-vdW and RPBE are single points on those structures. optB88-vdW is close kin to rev-vdW-DF2, so their agreement shows little, and RPBE has no dispersion, so it binds large fragments too weakly. A star marks what is adsorbed. Each fragment is alone in its cell on a clean face, where a film that grows is crowded and rough. Energies are electronic, with no zero-point energy unless they say so. Against 9 binding energies of H, O and small molecules on Ru, Rh and Ir, derived from measurements, the mean absolute error was 0.33 eV (29% of the mean size) in rev-vdW-DF2, 0.49 (43%) in r²SCAN+rVV10, 0.33 (29%) in optB88-vdW and 0.29 (25%) in RPBE. In rev-vdW-DF2, all of them were too strong. RPBE's error is mostly that of NH₃ and two alkanes, which it binds too weakly or not at all. In rev-vdW-DF2, 7 differences between them of over 0.2 eV (0.61 on average) were 25% off, and 100% had the right sign. So rev-vdW-DF2 missed our pass mark (0.2 eV and 25%, with differences under 50% off and 85% right in sign). Trends between faces are barely tested. No measured case had a halogen, a precursor or a large ligand, or was on Mo or a compound. In all 26 whole reactions that were checked against tabulated enthalpies (of metal halides, carbonyls and RuO₄), all four methods put the way from the gaseous precursor to the film too far uphill, by a mean 1.6 to 1.9 eV a molecule (47% to 57% of the mean size). Their spread doesn't show this error, and how it's shared among the steps is unknown."], "members": [{"member": "Rh(100)", "note": "Rh(CH2CHCH2)3* is 0.22 eV higher in rev-vdW-DF2 in the lowest pose found with no bond past the usual limit. Rh(CH2CHCH2)2(CH2CHCH)* is 0.24 eV higher in rev-vdW-DF2 in the lowest pose found with no bond past the usual limit.", "rev-vdW-DF2": -0.52, "r²SCAN+rVV10": -0.59, "optB88-vdW": -0.5, "RPBE": -0.5}, {"member": "Rh(111)", "rev-vdW-DF2": -0.49, "r²SCAN+rVV10": -0.58, "optB88-vdW": -0.45, "RPBE": -0.44}, {"member": "Rh(211)", "rev-vdW-DF2": -0.68, "r²SCAN+rVV10": -0.78, "optB88-vdW": -0.59, "RPBE": -0.5}], "agreement": {"margin": 0.05, "all methods but RPBE": {"on_each_member's_sign": {"agree": 3, "disagree": 0}, "on_each_pair's_order": {"agree": 2, "disagree": 0, "too_close_to_tell": 1}}, "all methods": {"on_each_member's_sign": {"agree": 3, "disagree": 0}, "on_each_pair's_order": {"agree": 1, "disagree": 0, "too_close_to_tell": 2}}, "r²SCAN+rVV10 against rev-vdW-DF2": {"on_each_member's_sign": {"agree": 3, "disagree": 0}, "on_each_pair's_order": {"agree": 2, "disagree": 0, "too_close_to_tell": 1}, "mean_difference": -0.0867, "mean_absolute_difference_as_percent_of_the_mean_size": 15.4, "mean_absolute_difference_in_changes_between_members_as_percent_of_their_mean_size": 15.8}, "optB88-vdW against rev-vdW-DF2": {"on_each_member's_sign": {"agree": 3, "disagree": 0}, "on_each_pair's_order": {"agree": 2, "disagree": 0, "too_close_to_tell": 1}, "mean_difference": 0.05, "mean_absolute_difference_as_percent_of_the_mean_size": 8.9, "mean_absolute_difference_in_changes_between_members_as_percent_of_their_mean_size": 36.8}, "RPBE against rev-vdW-DF2": {"on_each_member's_sign": {"agree": 3, "disagree": 0}, "on_each_pair's_order": {"agree": 1, "disagree": 0, "too_close_to_tell": 2}, "mean_difference": 0.0833, "mean_absolute_difference_as_percent_of_the_mean_size": 14.8, "mean_absolute_difference_in_changes_between_members_as_percent_of_their_mean_size": 84.2}}}, {"quantity": "the barrier, as the rise from the reactants to the highest of them, the top and the products, in eV", "methods_and_checks": ["Plane-wave PAW DFT. rev-vdW-DF2 made the structures and vibrations, from starts that learned potentials proposed, and r²SCAN+rVV10, optB88-vdW and RPBE are single points on those structures. optB88-vdW is close kin to rev-vdW-DF2, so their agreement shows little, and RPBE has no dispersion, so it binds large fragments too weakly. A star marks what is adsorbed. Each fragment is alone in its cell on a clean face, where a film that grows is crowded and rough. Energies are electronic, with no zero-point energy unless they say so. Against 15 barriers of small molecules on Ru, Rh, Ir and NiAl, derived from measurements (three are those of functionals that match molecular beams, one of them RPBE), the mean absolute error was 0.41 eV (46% of the mean size) in rev-vdW-DF2, 0.50 (55%) in r²SCAN+rVV10, 0.35 (39%) in optB88-vdW and 0.16 (18%) in RPBE. On average rev-vdW-DF2 put the 7 from the gas 0.56 eV (77%) too low, the 5 splittings on the surface 0.29 eV (31%) too low and the 3 recombinations 0.28 eV (22%) too high. In rev-vdW-DF2, 29 differences between them of over 0.2 eV (0.87 on average) were 58% off, and 86% had the right sign. So rev-vdW-DF2 missed our pass mark (0.2 eV and 25%, with differences under 50% off and 85% right in sign). RPBE met it. Trends between faces are barely tested. No measured case had a halogen, a precursor or a large ligand, or was on Mo or a silicide. In all 26 whole reactions that were checked against tabulated enthalpies (of metal halides, carbonyls and RuO₄), all four methods put the way from the gaseous precursor to the film too far uphill, by a mean 1.6 to 1.9 eV a molecule (47% to 57% of the mean size). Their spread doesn't show this error, and how it's shared among the steps is unknown."], "members": [{"member": "Rh(100)", "note": "Rh(CH2CHCH2)3* is 0.22 eV higher in rev-vdW-DF2 in the lowest pose found with no bond past the usual limit. Rh(CH2CHCH2)2(CH2CHCH)* is 0.24 eV higher in rev-vdW-DF2 in the lowest pose found with no bond past the usual limit. ", "r²SCAN+rVV10": 1.01, "optB88-vdW": 0.9, "RPBE": 0.8}, {"member": "Rh(111)", "rev-vdW-DF2": 1.11, "r²SCAN+rVV10": 1.18, "optB88-vdW": 1.14, "RPBE": 1.12}, {"member": "Rh(211)", "rev-vdW-DF2": 1.25, "r²SCAN+rVV10": 1.35, "optB88-vdW": 1.26, "RPBE": 1.44}]}]}